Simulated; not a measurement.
{"formula": "YNiCu2", "space_group": "Cmcm", "property": "orbital make-up of the electronic states", "method": {"name": "r²SCAN, with Löwdin's projections of the states", "program": "our DFT code", "known_error": "In our tests on 61 crystals, our DFT code and VASP agreed within 0.05 eV on a centre and 1 point on a share nine times in ten, but another choice of orbitals often changes a share by 10 to 60% of itself, and typically moves a centre by 0.1 eV, or by 0.3 for an early metal's d and 0.7 for a metal's p."}, "notes": ["Our DFT code projects the states on free atoms' orbitals, made orthogonal by Löwdin's method, and our own script averages over energy, so counts and shares are approximate.", "A shell's centre is the mean energy of the middle 80% of its filled states, over all its element's atoms, and its marks are the means around their 10% and 90% points. Its count includes its share of the bonds, so a formally empty shell has one too.", "Energies are from the Fermi level, and states are counted down to −12 eV, or −17 for Y 4d. A shell may have gaps between its marks, so its centre is a mean and needn't be a level. Weight in a distant band can pull a mark far out, and the centre too.", "Densities of states are of both spins, and are converged to about 5%, except beside narrow peaks and in dips. Those at the Fermi level are averaged over about 0.1 eV, so beside a steep edge they take in its tail.", "The rest of the states lies in shells that aren't named, such as most elements' outer s, or in no orbital, as between the atoms. Most metals' empty p shells aren't projected on, so their neighbours' counts and shares take in part of that weight.", "The d shell of Y is wide enough to take in part of the neighbours' states, so its weight in the filled states and at the Fermi level can be too high."], "values": {"filled_shells": {"Y 4d": {"electrons_per_atom": 2.3, "centre_eV": -2.62, "lower_mark_eV": -4.9, "upper_mark_eV": -0.4}, "Ni 3d": {"electrons_per_atom": 9.0, "centre_eV": -1.7, "lower_mark_eV": -3.5, "upper_mark_eV": -0.8}, "Cu 3d": {"electrons_per_atom": 9.7, "centre_eV": -3.13, "lower_mark_eV": -4.0, "upper_mark_eV": -1.9}}, "states_at_the_fermi_level_per_eV_per_atom": 0.46, "mean_states_per_eV_per_atom_in_ranges_from_the_fermi_level": {"−1.5 to 0 eV": 1.16, "−0.3 to 0 eV": 0.49, "0 to 0.3 eV": 0.49, "0 to 1.5 eV": 0.54}, "shares_at_the_fermi_level_percent": {"Y 4d": 32, "Ni 3d": 25, "Cu 3d": 10, "the rest": 33}, "states_at_the_fermi_level_per_eV_per_atom_of_its_element": {"Y 4d": 0.59, "Ni 3d": 0.46, "Cu 3d": 0.09}}, "structure": {"cell": {"a": 3.99, "b": 9.236, "c": 6.714}, "sites": [["Y", "4c", 0, 0.073, 0.25], ["Ni", "4c", 0, 0.7858, 0.25], ["Cu", "8f", 0, 0.3584, 0.0605]], "relaxed_in": "r²SCAN", "starting_structure": "a calculated one from the Alexandria database"}, "ground_state": {"method": "r²SCAN", "program": "our DFT code", "energy_above_hull_meV_per_atom": 42, "magnetic_order": "none"}, "notes_on_the_results": {"notes": ["Within 1.5 eV of the Fermi level the density of states, per eV and atom and averaged over about 0.1 eV, is highest (2.46) at −1.45 eV. It stays above half of that from −1.98 to −0.98 eV, which reaches beyond those 1.5 eV. Within 1.5 eV of the Fermi level it is lowest (0.45) at −0.05 eV."]}, "run_times": {"this_property": ["Our DFT code, r²SCAN single point with density of states (8 atoms, 600 k-points, 3,240-point k-mesh for the density of states): 31 s on 16 vCPUs (AMD EPYC)."]}}